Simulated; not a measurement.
{"formula": "Fe2Ni2Ir", "space_group": "C2/m", "property": "plasma frequency and Fermi velocity", "method": {"name": "r²SCAN", "program": "The DFT code and BoltzTraP2 26.3.1", "known_error": "In our tests on 28 metals, its plasma frequencies missed the measured ones by 13% in the median and were mostly too high, most of all in the magnets Fe and FeSn, at 1.7 and 2.6 times the measured."}, "notes": ["BoltzTraP2 interpolated the bands from 922 irreducible k-points. The sums over the Fermi surface are at 300 K, without spin–orbit coupling. The plasma frequency is Drude's, unscreened. All electrons are taken to have one mean free path λ, which isn't calculated. Correlations that make electrons heavier are left out.", "These are the figures of the magnetic order that is given, and can change much with that order.", "The remaining notes are on the crystal's structure and ground state.", "r²SCAN puts the magnetic metals Cr, Fe and Co too low in energy beside many of their compounds, so one that has been made can seem unstable, most of all where that element is among its competing phases.", "The magnetic orders were compared without spin–orbit coupling, which is strong on Ir, and can change which is lowest.", "r²SCAN can give a metal moments that are too large, or that the real one lacks, and can choose the wrong order."], "values": {"plasma_frequency_eV": 4.36, "rms_fermi_velocity_1e5_m_per_s": 3.96, "resistivity_times_mean_free_path_1e-16_ohm_m2": 12.8, "lowest_plasma_frequency_eV": 4.31, "highest_plasma_frequency_eV": 4.46, "resistivity_times_mean_free_path_along_best_axis_1e-16_ohm_m2": 11.5, "resistivity_times_mean_free_path_along_worst_axis_1e-16_ohm_m2": 14.9, "spin_polarisation_of_current_percent": 54}, "structure": {"cell": {"a": 7.979, "b": 3.642, "c": 5.697, "beta": 133.29}, "sites": [["Fe", "4i", 0.4096, 0, 0.2119], ["Ni", "4i", 0.197, 0, 0.5945], ["Ir", "2a", 0, 0, 0]], "relaxed_in": "r²SCAN", "starting_structure": "a calculated one from the Alexandria database"}, "ground_state": {"method": "r²SCAN", "program": "dft", "energy_above_hull_meV_per_atom": 76, "magnetic_order": "ferromagnetic"}, "notes_on_the_results": {"notes": ["The plasma frequency is 4.46 eV at 7° from the normal to the bc plane, 4.32 along b and 4.31 at 7° from c, with a root mean square of 4.36.", "The resistivity times λ is 11.5 × 10⁻¹⁶ Ω m² along b, 12.5 at 15° from the normal to the ab plane and 14.9 at 15° from a, with a harmonic mean of 12.8.", "The mean plasma frequency is 3.83 eV for the majority spin and 2.09 eV for the minority spin, which add in squares. In these sums the two spins have 0.17 and 0.39 states per eV and atom, with root-mean-square velocities of 6.25 and 2.28 × 10⁵ m/s. With one relaxation time, the current's spin polarisation is 54%, in favour of the majority spin."]}, "run_times": {"this_property": ["r²SCAN single point with band energies, 4 runs (5 atoms, 1,512 k-points, spin-polarised): from 15 s (bands at 320 k-points) to 21 s (bands at 461 k-points) on 16 vCPUs (AMD EPYC), summing to 73 s.", "BoltzTraP2, band interpolation and Boltzmann transport, 2 runs (5 atoms): 19 s (9 bands, 328 irreducible k-points) and 24 s (11 bands, 922 irreducible k-points) on 4 vCPUs (AMD EPYC).", "Together these used 22 vCPU-minutes."]}}